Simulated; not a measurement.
{"formula": "Y2ScHfP4", "space_group": "P2/m", "property": "plasma frequency and Fermi velocity", "method": {"name": "r²SCAN", "program": "The DFT code and BoltzTraP2 26.3.1", "known_error": "In our tests on 28 metals, its plasma frequencies missed the measured ones by 13% in the median and were mostly too high, most of all in the magnets Fe and FeSn, at 1.7 and 2.6 times the measured."}, "notes": ["BoltzTraP2 interpolated the bands from 882 irreducible k-points. The sums over the Fermi surface are at 300 K, without spin–orbit coupling. The plasma frequency is Drude's, unscreened. All electrons are taken to have one mean free path λ, which isn't calculated. Correlations that make electrons heavier are left out."], "structure": {"cell": {"a": 6.684, "b": 3.858, "c": 6.699, "beta": 109.31}, "sites": [["Y", "1a", 0, 0, 0], ["Y", "1e", 0.5, 0.5, 0], ["Sc", "1f", 0, 0.5, 0.5], ["Hf", "1g", 0.5, 0, 0.5], ["P", "2m", 0.2467, 0, 0.7326], ["P", "2n", 0.2582, 0.5, 0.2683]], "relaxed_in": "r²SCAN", "starting_structure": "a calculated one from the Alexandria database"}, "values": {"plasma_frequency_eV": 4.25, "rms_fermi_velocity_1e5_m_per_s": 8.38, "resistivity_times_mean_free_path_1e-16_ohm_m2": 23.0, "lowest_plasma_frequency_eV": 4.19, "highest_plasma_frequency_eV": 4.31, "resistivity_times_mean_free_path_along_best_axis_1e-16_ohm_m2": 22.6, "resistivity_times_mean_free_path_along_worst_axis_1e-16_ohm_m2": 23.7}, "ground_state": {"method": "r²SCAN", "program": "dft", "energy_above_hull_meV_per_atom": 5, "magnetic_order": "none"}, "notes_on_the_results": {"notes": ["The plasma frequency is 4.31 eV along b, 4.24 at 6° from the normal to the ab plane and 4.19 at 6° from a, with a root mean square of 4.25. On their own k-mesh, these sums have 0.20 states per eV and atom at the Fermi level.", "The resistivity times λ is 22.6 × 10⁻¹⁶ Ω m² along b, 22.8 at 19° from the normal to the ab plane and 23.7 at 19° from a, with a harmonic mean of 23.0."]}, "run_times": {"this_property": ["r²SCAN single point with band energies, 5 runs (8 atoms, 250 k-points): from 9 s (bands at 320 k-points) to 15 s (bands at 882 k-points) on 16 vCPUs (AMD EPYC), summing to 55 s.", "BoltzTraP2, band interpolation and Boltzmann transport, 3 runs (8 atoms, 4 bands): from 7 s (360 irreducible k-points) to 8 s (126 irreducible k-points) on 4 vCPUs (Intel Xeon), summing to 22 s.", "Together these used 16 vCPU-minutes."]}}